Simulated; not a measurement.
{"formula": "SrCaSb", "space_group": "I4/mmm", "property": "lattice thermal conductivity", "of": {"temperature_K": 600}, "method": {"name": "the phonons' Boltzmann equation with three-phonon, four-phonon and isotope scattering, and wave-like tunnelling between branches, on forces from r²SCAN+rVV10", "program": "The DFT code, phono3py 4.13 and FourPhonon 1.3, with our own scripts for the force constants", "known_error": "In our test of r²SCAN near 300 K on 44 crystals that are bonded in three dimensions, it lay typically 13% above single crystals' measured values and 50% above polycrystals', and one in ten was off by a factor of 2."}, "notes": ["Sr and Ca are ordered here on sites with like surroundings, over which a real sample may mix them at random. The conductivity is the ordered model's. Scattering by disorder is left out, so the disordered alloy's may be several times lower, above all where it mixes unlike masses.", "The conductivity is a mean over directions, for the perfect lattice as it is at 0 K, whether or not that survives to this temperature.", "The force constants were fitted to the forces in 108 randomly displaced supercells, with Born charges found by perturbation theory with r²SCAN.", "The strongest bonds set the cubic forces' share, which says little of a loosely held atom.", "The carriers' medians are weighted by the heat that each mode carries, and that of the free path needn't be the product of the other two. These medians follow whichever modes still carry the heat, so more scattering can raise them.", "Branches are counted from the lowest at each wavevector.", "The phonons' mesh has 2,250 wavevectors, and a listed mode's share of the heat is that of all its equivalent wavevectors together. The modes nearest Γ also stand for the longer waves that the mesh misses, so their shares, and those of the lowest frequencies, depend on the mesh. The four-phonon rates are sampled at random, so the lifetime and share of a mode that is scattered mostly that way can be far off.", "Tunnelling between branches is in the conductivity, and is left out of the shares of the heat and of the medians.", "Wavevectors q are in the reciprocal axes of the conventional cell.", "The values leave out spin–orbit coupling."], "caution": "The crystal's structure or ground state is in some doubt; see the notes after the results.", "values": {"conductivity_W_per_m_K": 2.1, "conductivity_by_axis_W_per_m_K": {"a": 2.4, "b": 2.4, "c": 1.4}, "isotopically_pure_conductivity_W_per_m_K": 2.1, "conductivity_in_100_nm_grains_W_per_m_K": 1.7, "conductivity_by_axis_within_one_100_nm_grain_W_per_m_K": {"a": 2.1, "b": 2.1, "c": 1.1}, "frequency_below_which_heat_is_carried_in_100_nm_grains_cm-1": {"50%": 68, "90%": 172}, "percent_of_heat_by_the_lowest_three_branches_in_100_nm_grains": 54, "lattice_thermal_diffusivity_mm2_per_s": 1.7, "isochoric_heat_capacity_MJ_per_m3_K": 1.21, "heat_carriers": {"median_free_path_nm": 8.7, "median_speed_km_per_s": 2.5, "median_lifetime_ps": 4.2, "percent_of_heat_capacity_that_carries_half_the_heat": 3.7}, "frequency_below_which_heat_is_carried_cm-1": {"50%": 60, "90%": 165}, "percent_of_heat_by_frequency_cm-1": {"0 to 20": 13, "20 to 40": 19, "40 to 60": 19, "60 to 80": 16, "80 to 100": 6, "100 to 120": 3, "120 to 140": 6, "140 to 160": 5, "160 to 180": 4, "180 to 200": 4, "over 200": 4}, "percent_of_heat_by_branch": {"1": 22, "2": 19, "3": 20, "4": 3, "5": 5, "6": 1, "7 to 18": 29}, "modes_that_carry_the_most_heat": [{"branch": 3, "at": "q = (1/15, 0, 1/5)", "equivalent_wavevectors": 8, "frequency_cm-1": 25, "speed_km_per_s": 4.1, "lifetime_ps": 22, "percent_of_heat": 2.2}, {"branch": 3, "at": "q = (1/15, 0, 0)", "equivalent_wavevectors": 4, "frequency_cm-1": 18, "speed_km_per_s": 4.0, "lifetime_ps": 35, "percent_of_heat": 2.1}, {"branch": 1, "at": "q = (1/15, 0, 0)", "equivalent_wavevectors": 4, "frequency_cm-1": 11, "speed_km_per_s": 2.5, "lifetime_ps": 71, "percent_of_heat": 1.7}, {"branch": 1, "at": "q = (1/15, 0, 1/5)", "equivalent_wavevectors": 8, "frequency_cm-1": 16, "speed_km_per_s": 2.6, "lifetime_ps": 34, "percent_of_heat": 1.4}, {"branch": 3, "at": "q = (0, 0, 1/5)", "equivalent_wavevectors": 2, "frequency_cm-1": 18, "speed_km_per_s": 4.6, "lifetime_ps": 44, "percent_of_heat": 1.4}, {"branch": 3, "at": "q = (1/15, 0, 2/5)", "equivalent_wavevectors": 8, "frequency_cm-1": 39, "speed_km_per_s": 4.2, "lifetime_ps": 13, "percent_of_heat": 1.1}, {"branch": 2, "at": "q = (1/15, 0, 1/5)", "equivalent_wavevectors": 8, "frequency_cm-1": 17, "speed_km_per_s": 2.8, "lifetime_ps": 23, "percent_of_heat": 1.0}, {"branch": 1, "at": "q = (1/15, 1/15, 1/5)", "equivalent_wavevectors": 8, "frequency_cm-1": 18, "speed_km_per_s": 2.3, "lifetime_ps": 35, "percent_of_heat": 1.0}], "heat_capacity_weighted_anharmonic_linewidth_percent_of_frequency": 3.0, "that_linewidth_without_four_phonon_scattering_percent": 2.0, "cubic_forces_at_classical_thermal_displacements_percent_of_harmonic": 23, "four_phonon_percent_of_heat_carrying_phonons_scattering": 17, "tunnelling_percent_of_conductivity": 7}, "structure": {"cell": {"a": 4.866, "c": 17.274}, "sites": [["Sr", "4e", 0, 0, 0.1744], ["Ca", "4c", 0, 0.5, 0], ["Sb", "4e", 0, 0, 0.3692]], "relaxed_in": "r²SCAN+rVV10", "starting_structure": "a calculated one from the Alexandria database"}, "ground_state": {"method": "r²SCAN+rVV10", "program": "dft", "energy_above_hull_meV_per_atom": 0, "magnetic_order": "none"}, "notes_on_the_results": {"notes": ["The conductivity would be 26% higher without four-phonon scattering, and 1% lower in the relaxation-time approximation.", "Our own correction for the longest sound waves, which phono3py's mesh samples poorly, gives 6% of the conductivity.", "The grains' walls are taken to scatter every phonon. The conductivity in grains includes 0.15 W/(m K) of tunnelling, which was calculated again with the walls' scattering added to the modes' widths. The values by axis within one grain include tunnelling.", "Tunnelling isn't calculated again for the mean values without four-phonon scattering and with one isotope of each element, but is held at 0.15 W/(m K).", "By the fitted force constants, the lowest optical mode at Γ is 67 cm⁻¹, moving the atoms mostly perpendicular to c, with 65% of its kinetic energy on Sb and 35% on Sr; and the lowest mode of the waves that double the cell, at the zone-boundary point q = (0, 0, 1), is 38 cm⁻¹, moving the atoms mostly perpendicular to c, with 58% of its kinetic energy on Sb, 22% on Sr and 20% on Ca. Under 40 cm⁻¹ the fit can be off by tens of cm⁻¹, and can hide a weak instability. A mode can be low because its atoms are heavy, so these shares needn't show which atom is held most loosely.", "A separate calculation of its harmonic spectrum, by frozen waves, found no imaginary mode at its own wavevectors.", "The remaining notes are on the crystal's structure and ground state.", "In r²SCAN+rVV10, a gap as narrow as this crystal's is often half the real one, or less."]}, "run_times": {"this_property": ["Drawing of randomly displaced supercells: 1 s on 4 vCPUs (Intel Xeon).", "r²SCAN+rVV10 single point, 112 runs: from 10 s (18 atoms, 30 k-points) to 62 s (30 atoms, 4×4×4 k-mesh) on 16 vCPUs (AMD EPYC), summing to 40 min.", "r²SCAN DFPT permittivity and Born charges with their ground state (6 atoms, 243 k-points, 576-point k-mesh for the density and further k-points of its own for the field's response): 36 s on 16 vCPUs (AMD EPYC).", "phono3py and FourPhonon, phonon Boltzmann transport with three-phonon scattering and randomly sampled four-phonon processes, after a fit of force constants to given forces (6 atoms, 2,250 three-phonon q-points): 2.5 min on 16 vCPUs (AMD EPYC).", "Together these used 12 vCPU-hours."]}}